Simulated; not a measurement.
{"formula": "Na3BaEu2BiSb2", "space_group": "Amm2", "property": "magnetic ordering temperature, exchange couplings and magnons", "method": {"name": "r²SCAN+U (U = 5.4 eV on Eu) linear response, with a classical Monte Carlo", "program": "The DFT code and UppASD 6.0.2", "known_error": "It gave 0.5 to 2.9 times the measured one, and came within a quarter for none."}, "notes": ["These values belong to the calculated collinear order, which may well not be the real one, and another order would have others.", "The spins are turned slightly, with all the electrons free to relax, and the energy is mapped on E = −Σ J e·e over pairs of unit vectors, so a positive J favours parallel spins.", "The magnons are from linear spin-wave theory without anisotropy.", "The Curie–Weiss temperature is much rougher than an ordering temperature, and can have the wrong sign where couplings compete.", "A coupling's neighbours are the number of such pairs that an atom of its first site has, on average.", "With the same couplings, quantum spins S would have mean-field and Curie–Weiss temperatures (S + 1)/S times as large as these classical ones.", "The model leaves out the spins' dipolar energy, which matters where they order at a few kelvin.", "With a U the couplings and magnons may still be too strong. Classical spins order too low, which can hide that in the temperature.", "The values leave out spin–orbit coupling.", "The remaining notes are on the crystal's structure and ground state.", "r²SCAN can make the volume of a compound of divalent Eu 5% too small.", "r²SCAN puts europium's filled 4f states too high, so the real gap may be much wider than r²SCAN's.", "The ground state's two gaps alone don't show whether spin–orbit coupling has inverted the bands.", "With spin–orbit coupling a gap in r²SCAN+rVV10 is usually too narrow, unless the bands are inverted, so it needn't be nearer the real one than the gap without.", "r²SCAN+rVV10 can choose the wrong magnetic order, or give one to a crystal that really has none."], "caution": "The crystal's structure or ground state is in some doubt; see the notes after the results.", "structure": {"cell": {"a": 4.899, "b": 14.488, "c": 8.131}, "sites": [["Na", "2a", 0, 0, 0], ["Na", "4d", 0, 0.1218, 0.3661], ["Ba", "2b", 0.5, 0, 0.6743], ["Eu", "4e", 0.5, 0.2102, 0.0389], ["Bi", "2b", 0.5, 0, 0.234], ["Sb", "4d", 0, 0.1732, 0.7498]], "relaxed_in": "r²SCAN+rVV10", "starting_structure": "a calculated one from the Open Quantum Materials Database"}, "values": {"neel_temperature_K": 19, "mean_field_temperature_K": 26, "curie_weiss_temperature_K": -21, "model_keeps_the_order": true, "magnon_bandwidth_meV": 2.2, "fastest_magnon_speed_km_per_s": 1.0, "slowest_magnon_speed_km_per_s": 0.81, "mean_spins_with_what_they_induce_μB": {"Eu": 7.02}, "chief_couplings": [{"pair": "Eu–Eu", "distance_Å": 4.23, "neighbours": 2, "spins": "parallel", "J_meV": 0.51}, {"pair": "Eu–Eu", "distance_Å": 4.9, "neighbours": 2, "spins": "opposed", "J_meV": 0.1}, {"pair": "Eu–Eu", "distance_Å": 6.09, "neighbours": 1, "spins": "opposed", "J_meV": -1.27}, {"pair": "Eu–Eu", "distance_Å": 6.47, "neighbours": 4, "spins": "opposed", "J_meV": -1.19}, {"pair": "Eu–Eu", "distance_Å": 8.31, "neighbours": 2, "spins": "opposed", "J_meV": -0.12}, {"pair": "Eu–Eu", "distance_Å": 8.31, "neighbours": 2, "spins": "opposed", "J_meV": 0.0}, {"pair": "Eu–Eu", "distance_Å": 9.64, "neighbours": 8, "spins": "parallel", "J_meV": -0.02}]}, "ground_state": {"method": "r²SCAN+rVV10", "program": "dft", "energy_above_hull_meV_per_atom": 8, "magnetic_order": "antiferromagnetic", "kind_of_order_is_decided_in_this_method": false}, "notes_on_the_results": {"notes": ["Europium's couplings are weak, so they can be sensitive to the PAW data, to the U, and to the orbitals on which that acts, which here are orthogonalised pseudo-atomic ones.", "In this calculation it is an insulator.", "All of one atom's couplings add up to: Eu +6.67 meV. In such a sum each counts as positive where it favours this order. The model fades them out between 7 and 14 Å, and each sum is of the faded ones, though the chief couplings are given whole. In the model, parallel spins lie 6.1 meV per spin above this order, with the structure held.", "In the model this order is stable against every small turn, so no spiral, canting or other order lies lower.", "The response is on a k-mesh of 36 points, with a smearing of 0.05 eV.", "The remaining notes are on the crystal's structure and ground state.", "The magnetic order is undecided, since the lowest states are too close to rank with confidence.", "The gap depends on the order: in r²SCAN+rVV10 and on the same k-points, another state, with a net moment of 14.0 μB per formula unit, has no gap."]}, "run_times": {"this_property": ["r²SCAN+U single point (18 atoms, 32 k-points, spin-polarised, light settings): 23 s on 4 vCPUs (Intel Xeon).", "r²SCAN+U single point with exchange couplings (18 atoms, 36 k-points, spin-polarised): 8.1 min on 16 vCPUs (Intel Xeon).", "UppASD, classical Heisenberg Monte Carlo temperature scan with the model's ground state and spin waves (4 spins and 148 couplings per cell, supercells of some thousands of spins): 92 s on 2 vCPUs (Intel Xeon).", "Together these used 2.2 vCPU-hours."]}}